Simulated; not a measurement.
{"material": "amorphous SiO₂/largely crystalline HfO₂ with an oxide layer of 50% La and 50% Ta", "family": "dipole layers between amorphous silica and largely crystalline hafnia", "design": {"dopant": "La", "codopant": "Ta", "share": 50}, "added_cations_1e14_per_cm2": {"La": 3.63, "Ta": 3.63}, "method": "Learned potentials made this structure. NEP89 quenched the two films, and PET-MAD relaxed them, and then, with every mass set to 25 u, melted the middle of the stack at 5000 K, held it at 3200 K for 4.5 ps, cooled it to 1400 K in 9 ps and then to 100 K, and relaxed it. r²SCAN at 500 eV (PAW, Γ point, dipole correction) then relaxed it for up to 12 steps, towards 0.12 eV/Å. Atoms tagged 0 stayed where the potentials put them, and those tagged 2 moved as one body. The undoped stacks' and crystalline oxides' values were calculated beforehand in the DFT code, with the same PAW files. A threshold shift is the vacuum step of a blank, which is the same stack with a layer of HfO₂, less this stack's.", "check_against_measurements": "This method missed its check: for six elements, differences between mean shifts were 0.32 V off, where 0.25 was allowed and predicting no change gives 0.44. That supports a large change's direction, and not its size. The other quantities are unchecked.", "limits": "There is no silicon channel, gate metal or fixed charge, and the layer was put at the interface by hand. The potentials have no explicit long-range electrostatics. PET-MAD's energies favour large dipoles more than r²SCAN's do, so it probably exaggerates differences between layers. The slab's free faces can set its gap. The melt's height is fixed by an assumed volume for each oxide, which the added thickness mostly repeats.", "note": "This is one small glass. Its step scatters from glass to glass by 0.6 to 1.2 V, depending on the layer, so only the mean of many is a prediction. A state's shares are as the DFT code divides it among the atoms, and another division would give other shares.", "zero_of_the_shifts": "The blank only adds HfO₂ to HfO₂, which should shift nothing, yet its vacuum step lies 0.26 ± 0.05 V from that of the stack with no layer, for an unknown cause. So the zero of these shifts is unsure by about that much, and those from the blank were mostly more negative than the measured ones.", "threshold_shift_of_all_cells_V": {"mean": -0.384, "standard_error": 0.066, "cells": 128, "mean_from_the_stack_with_no_layer": -0.119}, "r2SCAN": {"vacuum_step_hafnia_less_silica_eV": 0.528, "slab_gap_eV": 2.654, "highest_filled_state_shares": {"O": 0.95, "Si": 0.0, "Hf": 0.05, "Ta": 0.0, "La": 0.0}, "lowest_empty_state_shares": {"O": 0.36, "Si": 0.01, "Hf": 0.03, "Ta": 0.58, "La": 0.02}, "threshold_shift_V": -2.168, "largest_force_left_eV_per_angstrom": 0.118, "dopants": {"La": {"effective_coordination_number": 5.25, "oxygen_bond_angstrom": 2.438, "share_of_its_oxygens_on_Si": 0.21, "share_of_its_oxygens_on_Hf": 0.74}, "Ta": {"effective_coordination_number": 4.58, "oxygen_bond_angstrom": 1.896, "share_of_its_oxygens_on_Si": 0.44, "share_of_its_oxygens_on_Hf": 0.38}}, "Si_O_Si_bridges": 42, "oxygens_on_one_Si": 12, "O_O_bonds": 0}, "HSE06_on_that_structure": {"vacuum_step_hafnia_less_silica_eV": 0.536, "slab_gap_eV": 3.7}, "structure_from_the_learned_potentials": {"cell_angstrom": [10.5, 10.5, 30.0], "elements": "O O Si O Si O Si O O O O Si O Si O O Si O O O O O O Si O O O O Si O O O Si Si Si O O Si O O Si O Si O O Si Si O O Si O Si Si O Si Si O O O O O O O O O O O Si O O Si Si O O Hf Hf O O O Hf Hf O O O O Hf Hf O Hf O Hf Hf O O O O O O O Hf Hf O O O O O O O O O Hf Hf O O O Hf Hf O O Hf O Hf O O O O Hf O Hf Hf O Hf Hf O O O O O Hf O Hf O O O Ta O O O La O O Ta La La Ta O Ta O La O O O O O O O O O", "tags": "000011001110110101010000001100001000010110110011101011110100011001001010111221221112122122212111212211112111122112121222212221112221122212121221111111111111111111111111", "positions_angstrom": [[2.664, 7.051, 7.657], [5.564, 3.476, 8.128], [6.219, 0.589, 7.158], [2.446, 10.055, 9.068], [1.178, 7.484, 11.848], [5.684, 1.432, 10.675], [6.163, 3.412, 6.628], [1.375, 8.033, 5.624], [6.758, 10.495, 13.043], [6.444, 6.664, 10.092], [8.084, 8.447, 12.253], [8.824, 4.387, 7.446], [10.155, 6.981, 12.487], [4.958, 2.512, 11.697], [7.292, 1.156, 8.27], [6.968, 1.87, 15.432], [5.41, 6.345, 6.134], [3.932, 7.204, 9.982], [6.736, 7.254, 5.825], [0.15, 0.012, 10.096], [0.376, 8.959, 7.875], [8.032, 5.595, 8.126], [9.531, 3.603, 8.686], [0.558, 3.048, 8.708], [3.46, 4.846, 8.706], [6.916, 9.828, 6.424], [8.685, 3.454, 16.213], [8.084, 2.326, 10.692], [0.179, 8.973, 6.277], [4.008, 6.889, 5.44], [3.392, 2.081, 8.728], [5.607, 4.732, 5.81], [7.742, 3.201, 14.899], [7.649, 8.38, 6.616], [3.836, 6.4, 8.584], [9.908, 4.815, 6.305], [5.872, 1.86, 6.161], [0.814, 1.194, 11.017], [5.21, 6.528, 7.733], [1.112, 8.102, 10.362], [9.004, 2.63, 11.99], [7.77, 8.082, 8.226], [5.227, 7.331, 10.932], [8.92, 6.809, 10.286], [9.162, 8.438, 5.978], [3.307, 0.58, 8.106], [7.76, 6.782, 9.152], [10.142, 1.504, 12.115], [9.78, 4.062, 11.744], [0.934, 4.253, 6.2], [1.798, 5.967, 11.923], [4.21, 3.451, 8.992], [7.159, 1.212, 9.94], [4.219, 2.08, 13.085], [1.0, 9.374, 9.316], [6.983, 9.55, 11.781], [0.987, 2.714, 5.578], [4.224, 3.487, 10.63], [1.383, 4.032, 7.729], [1.86, 5.415, 5.566], [4.829, 0.07, 7.854], [1.014, 2.644, 10.204], [7.603, 10.249, 10.468], [2.594, 0.757, 6.651], [7.766, 3.491, 6.646], [8.393, 2.769, 13.484], [0.278, 0.039, 5.77], [2.464, 6.873, 6.037], [5.564, 8.853, 11.356], [0.528, 1.597, 7.96], [8.626, 6.976, 11.864], [1.073, 1.298, 6.43], [7.735, 6.228, 19.756], [7.944, 8.783, 15.488], [6.133, 5.226, 20.344], [2.548, 8.749, 24.139], [1.078, 8.752, 22.746], [10.292, 4.985, 14.405], [9.048, 8.76, 22.538], [2.55, 1.747, 24.139], [9.717, 8.775, 20.33], [9.662, 8.108, 18.332], [2.456, 3.534, 18.88], [1.402, 0.0, 24.56], [0.077, 3.559, 20.879], [2.549, 5.245, 24.137], [10.466, 3.498, 23.024], [7.767, 3.863, 20.599], [7.803, 5.251, 24.123], [3.847, 6.998, 24.509], [5.212, 7.0, 23.033], [6.916, 2.002, 20.566], [3.846, 10.498, 24.514], [10.241, 4.644, 18.502], [6.89, 4.563, 14.788], [4.81, 10.179, 15.352], [9.049, 1.75, 22.541], [2.704, 1.523, 15.565], [1.081, 5.248, 22.74], [5.21, 10.499, 23.036], [8.15, 1.72, 17.48], [6.26, 8.058, 18.14], [7.866, 9.43, 19.678], [5.356, 7.073, 20.883], [3.794, 8.753, 22.553], [9.042, 1.922, 19.203], [1.305, 8.52, 19.668], [5.782, 0.18, 20.913], [4.208, 9.683, 19.07], [6.324, 8.751, 22.74], [5.213, 3.499, 23.033], [0.503, 2.653, 19.148], [2.63, 6.27, 17.839], [6.326, 1.748, 22.747], [6.438, 2.03, 18.612], [10.468, 7.0, 23.022], [5.849, 8.816, 19.949], [9.099, 7.003, 24.491], [6.656, 10.498, 24.558], [7.801, 8.751, 24.125], [9.052, 5.252, 22.538], [7.92, 8.848, 17.604], [1.402, 3.5, 24.56], [9.098, 0.002, 24.502], [3.798, 1.746, 22.553], [0.066, 10.452, 20.927], [0.889, 0.635, 16.6], [0.352, 2.571, 17.044], [7.804, 1.748, 24.129], [10.464, 0.002, 23.026], [3.846, 3.495, 24.509], [6.687, 10.343, 15.031], [0.035, 4.576, 16.456], [6.326, 5.251, 22.739], [6.657, 3.503, 24.554], [1.405, 6.997, 24.554], [10.202, 6.906, 20.932], [9.097, 3.501, 24.494], [1.162, 7.645, 17.894], [3.798, 5.246, 22.553], [9.322, 5.166, 20.342], [1.08, 1.751, 22.744], [6.658, 7.002, 24.553], [5.013, 4.997, 18.706], [3.461, 4.595, 17.806], [5.037, 6.522, 12.31], [9.429, 0.189, 16.981], [0.646, 0.018, 14.676], [4.552, 0.841, 17.496], [4.338, 3.348, 16.504], [0.143, 6.608, 16.412], [3.247, 3.271, 14.867], [2.439, 10.197, 20.562], [10.296, 8.447, 14.785], [5.981, 5.104, 13.197], [6.864, 0.064, 17.154], [0.665, 4.701, 12.832], [1.638, 0.937, 18.611], [2.871, 10.449, 13.644], [6.137, 3.576, 12.203], [1.497, 9.128, 16.687], [4.34, 4.655, 14.083], [5.417, 3.315, 20.924], [2.154, 0.732, 11.708], [1.816, 3.412, 13.437], [2.082, 4.346, 15.979], [1.672, 8.411, 13.046], [7.68, 5.92, 12.602]]}, "structure_after_r2SCAN": {"cell_angstrom": [10.5, 10.5, 30.0], "elements": "O O Si O Si O Si O O O O Si O Si O O Si O O O O O O Si O O O O Si O O O Si Si Si O O Si O O Si O Si O O Si Si O O Si O Si Si O Si Si O O O O O O O O O O O Si O O Si Si O O Hf Hf O O O Hf Hf O O O O Hf Hf O Hf O Hf Hf O O O O O O O Hf Hf O O O O O O O O O Hf Hf O O O Hf Hf O O Hf O Hf O O O O Hf O Hf Hf O Hf Hf O O O O O Hf O Hf O O O Ta O O O La O O Ta La La Ta O Ta O La O O O O O O O O O", "tags": "000011001110110101010000001100001000010110110011101011110100011001001010111221221112122122212111212211112111122112121222212221112221122212121221111111111111111111111111", "positions_angstrom": [[2.664, 7.051, 7.657], [5.564, 3.476, 8.128], [6.219, 0.589, 7.158], [2.446, 10.055, 9.068], [1.383, 7.451, 11.721], [5.833, 1.482, 10.617], [6.163, 3.412, 6.628], [1.375, 8.033, 5.624], [6.963, 10.558, 12.941], [6.523, 6.682, 10.094], [8.103, 8.408, 12.148], [8.824, 4.387, 7.446], [10.353, 7.185, 12.383], [5.175, 2.59, 11.626], [7.292, 1.156, 8.27], [7.407, 1.845, 15.364], [5.41, 6.345, 6.134], [4.007, 7.182, 9.994], [6.736, 7.254, 5.825], [0.218, -0.014, 10.163], [0.376, 8.959, 7.875], [8.032, 5.595, 8.126], [9.531, 3.603, 8.686], [0.558, 3.048, 8.708], [3.46, 4.846, 8.706], [6.916, 9.828, 6.424], [9.105, 3.554, 16.004], [8.279, 2.266, 10.632], [0.179, 8.973, 6.277], [4.008, 6.889, 5.44], [3.392, 2.081, 8.728], [5.607, 4.732, 5.81], [8.013, 3.254, 14.836], [7.649, 8.38, 6.616], [3.836, 6.4, 8.584], [9.908, 4.815, 6.305], [5.872, 1.86, 6.161], [0.967, 1.17, 11.034], [5.21, 6.528, 7.733], [1.217, 8.046, 10.237], [9.187, 2.665, 11.909], [7.77, 8.082, 8.226], [5.32, 7.372, 10.931], [9.043, 6.811, 10.222], [9.162, 8.438, 5.978], [3.307, 0.58, 8.106], [7.829, 6.789, 9.158], [10.327, 1.546, 12.144], [9.959, 4.077, 11.608], [0.934, 4.253, 6.2], [1.936, 5.911, 11.711], [4.21, 3.451, 8.992], [7.292, 1.199, 9.913], [4.535, 2.088, 13.027], [1.016, 9.365, 9.308], [7.076, 9.565, 11.706], [0.987, 2.714, 5.578], [4.289, 3.491, 10.618], [1.383, 4.032, 7.729], [1.86, 5.415, 5.566], [4.829, 0.07, 7.854], [1.096, 2.622, 10.172], [7.698, 10.212, 10.37], [2.594, 0.757, 6.651], [7.766, 3.491, 6.646], [8.542, 2.884, 13.358], [0.278, 0.039, 5.77], [2.464, 6.873, 6.037], [5.608, 8.932, 11.289], [0.528, 1.597, 7.96], [8.828, 7.016, 11.817], [1.073, 1.298, 6.43], [8.492, 6.149, 19.306], [8.485, 8.733, 15.299], [6.886, 5.268, 20.059], [3.366, 8.849, 23.874], [1.896, 8.852, 22.48], [10.744, 5.051, 14.179], [9.867, 8.86, 22.273], [3.368, 1.847, 23.873], [10.502, 8.864, 20.08], [10.386, 8.127, 18.107], [3.088, 3.521, 18.683], [2.221, 0.101, 24.294], [0.833, 3.609, 20.626], [3.367, 5.345, 23.871], [11.284, 3.599, 22.758], [8.528, 3.935, 20.45], [8.621, 5.351, 23.858], [4.665, 7.098, 24.243], [6.03, 7.1, 22.768], [7.704, 2.074, 20.318], [4.664, 10.598, 24.248], [10.918, 4.586, 18.285], [7.056, 4.548, 14.746], [5.352, 10.114, 15.297], [9.867, 1.85, 22.276], [3.191, 1.428, 15.396], [1.899, 5.348, 22.475], [6.028, 10.6, 22.77], [8.865, 1.711, 17.27], [6.902, 8.092, 17.972], [8.601, 9.407, 19.479], [6.18, 7.117, 20.633], [4.613, 8.854, 22.287], [9.651, 1.889, 19.072], [2.064, 8.58, 19.411], [6.552, 0.282, 20.652], [4.913, 9.763, 18.895], [7.143, 8.851, 22.474], [6.031, 3.599, 22.767], [1.138, 2.613, 18.953], [3.323, 6.269, 17.521], [7.145, 1.848, 22.481], [7.158, 2.116, 18.363], [11.286, 7.1, 22.756], [6.581, 8.893, 19.758], [9.918, 7.103, 24.226], [7.474, 10.598, 24.292], [8.62, 8.851, 23.859], [9.871, 5.352, 22.272], [8.592, 8.818, 17.434], [2.22, 3.6, 24.294], [9.916, 0.102, 24.236], [4.617, 1.846, 22.287], [0.859, 10.575, 20.639], [1.488, 0.568, 16.432], [0.648, 2.432, 16.864], [8.622, 1.849, 23.863], [11.282, 0.102, 22.76], [4.665, 3.595, 24.243], [7.203, 10.296, 14.937], [0.497, 4.558, 16.269], [7.145, 5.351, 22.473], [7.476, 3.603, 24.288], [2.223, 7.097, 24.289], [10.94, 6.988, 20.655], [9.915, 3.601, 24.229], [1.854, 7.63, 17.694], [4.617, 5.346, 22.287], [10.056, 5.222, 20.11], [1.899, 1.851, 22.478], [7.476, 7.102, 24.287], [5.661, 4.973, 18.471], [4.096, 4.582, 17.61], [5.252, 6.626, 12.349], [10.044, 0.05, 16.814], [1.192, -0.053, 14.488], [5.21, 0.925, 17.354], [4.818, 3.331, 16.251], [0.74, 6.549, 16.255], [3.615, 3.188, 14.695], [3.224, 10.244, 20.393], [10.825, 8.364, 14.707], [6.236, 5.151, 13.128], [7.53, 0.046, 17.01], [0.988, 4.54, 12.623], [2.347, 0.961, 18.315], [3.32, 10.338, 13.486], [6.346, 3.692, 12.014], [2.132, 9.069, 16.435], [4.57, 4.669, 13.904], [6.179, 3.398, 20.66], [2.349, 0.731, 11.648], [2.136, 3.279, 13.292], [2.464, 4.21, 15.825], [2.091, 8.314, 12.848], [7.971, 5.905, 12.579]]}, "run_times": ["melt and quench of 2 cells with the learned potential PET-MAD, 64 runs (168 atoms): 2,310 to 6,753 s each on 4 vCPUs (AMD EPYC, Intel Xeon).", "r²SCAN relaxation, 128 runs (168 atoms): 128 to 709 s each on 16 vCPUs (AMD EPYC, Intel Xeon).", "HSE06 single point, 4 runs (168 atoms): 451 to 754 s each on 16 vCPUs (AMD EPYC)."]}